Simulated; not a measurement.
{"formula": "ScRuPtGa", "space_group": "F-43m", "property": "plasma frequency and Fermi velocity", "method": {"name": "r²SCAN", "program": "The DFT code and BoltzTraP2 26.3.1", "known_error": "In our tests on 28 metals, its plasma frequencies missed the measured ones by 13% in the median and were mostly too high, most of all in the magnets Fe and FeSn, at 1.7 and 2.6 times the measured."}, "notes": ["BoltzTraP2 interpolated the bands from 286 irreducible k-points. The sums over the Fermi surface are at 300 K, without spin–orbit coupling. The plasma frequency is Drude's, unscreened. All electrons are taken to have one mean free path λ, which isn't calculated. Correlations that make electrons heavier are left out."], "values": {"plasma_frequency_eV": 2.56, "rms_fermi_velocity_1e5_m_per_s": 6.23, "resistivity_times_mean_free_path_1e-16_ohm_m2": 49.6}, "structure": {"cell": {"a": 6.235}, "sites": [["Sc", "4a", 0, 0, 0], ["Ru", "4c", 0.25, 0.25, 0.25], ["Pt", "4d", 0.75, 0.75, 0.75], ["Ga", "4b", 0.5, 0.5, 0.5]], "relaxed_in": "r²SCAN", "starting_structure": "a calculated one from the Open Quantum Materials Database"}, "ground_state": {"method": "r²SCAN", "program": "dft", "energy_above_hull_meV_per_atom": 0, "magnetic_order": "none"}, "notes_on_the_results": {"notes": ["On their own k-mesh, these sums have 0.098 states per eV and atom at the Fermi level."]}, "run_times": {"this_property": ["r²SCAN single point with band energies, 5 runs (4 atoms, 9×9×9 k-mesh): from 8 s (bands at 56 k-points) to 14 s (bands at 286 k-points) on 4 vCPUs, summing to 54 s.", "BoltzTraP2, band interpolation and Boltzmann transport, 3 runs (4 atoms, 5 bands): from 12 s (56 irreducible k-points) to 14 s (120 irreducible k-points) on 4 vCPUs (AMD EPYC), summing to 39 s.", "Together these used 6.2 vCPU-minutes."]}}